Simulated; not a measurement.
{"formula": "HoOsB4", "space_group": "Pbam", "property": "plasma frequency and Fermi velocity", "method": {"name": "r²SCAN", "program": "Our DFT code and BoltzTraP2 26.3.1", "known_error": "In our tests on 28 metals, its plasma frequencies missed the measured ones by 13% in the median and were mostly too high, most of all in the magnets Fe and FeSn, at 1.7 and 2.6 times the measured."}, "notes": ["BoltzTraP2 interpolated the bands from 402 irreducible k-points. The sums over the Fermi surface are at 300 K, without spin–orbit coupling. The plasma frequency is Drude's, unscreened. All electrons are taken to have one mean free path λ, which isn't calculated. Correlations that make electrons heavier are left out.", "The remaining notes are on the crystal's structure and ground state.", "Ho is calculated as trivalent, with its 4f electrons held in the core, so their moment and levels are left out. Its PAW file is pslibrary's, regenerated with an added f projector that was set by agreement with VASP.", "The ground state's values with spin–orbit coupling are our DFT code's without it, plus the changes that VASP finds in r²SCAN, since our DFT code can't add it with our PAW files that hold 4f electrons in the core."], "structure": {"cell": {"a": 5.937, "b": 11.486, "c": 3.554}, "sites": [["Ho", "4g", 0.1283, 0.1501, 0], ["Os", "4g", 0.1412, 0.4064, 0], ["B", "4h", 0.0247, 0.6914, 0.5], ["B", "4h", 0.1125, 0.5468, 0.5], ["B", "4h", 0.1363, 0.9701, 0.5], ["B", "4h", 0.2105, 0.8143, 0.5]], "relaxed_in": "r²SCAN", "starting_structure": "a calculated one from the Materials Project"}, "values": {"plasma_frequency_eV": 2.98, "rms_fermi_velocity_1e5_m_per_s": 5.0, "resistivity_times_mean_free_path_1e-16_ohm_m2": 29.6, "lowest_plasma_frequency_eV": 2.69, "highest_plasma_frequency_eV": 3.12, "resistivity_times_mean_free_path_along_best_axis_1e-16_ohm_m2": 25.9, "resistivity_times_mean_free_path_along_worst_axis_1e-16_ohm_m2": 35.2}, "ground_state": {"method": "r²SCAN", "program": "our DFT code", "energy_above_hull_meV_per_atom": 0, "magnetic_order_without_4f_moments": "none"}, "notes_on_the_results": {"notes": ["The plasma frequency is 3.12 eV along b, 3.11 along a and 2.69 along c, with a root mean square of 2.98. On their own k-mesh, these sums have 0.14 states per eV and atom at the Fermi level.", "The resistivity times λ is 25.9 × 10⁻¹⁶ Ω m² along a, 29.1 along b and 35.2 along c, with a harmonic mean of 29.6."]}, "run_times": {"this_property": ["Our DFT code, r²SCAN single point with band energies, 5 runs (24 atoms, 210 k-points): from 15 s (bands at 66 k-points) to 27 s (bands at 320 k-points) on 16 vCPUs (AMD EPYC), summing to 1.9 min.", "BoltzTraP2, band interpolation and Boltzmann transport, 3 runs (24 atoms, 7 bands): from 3 s (161 irreducible k-points) to 4 s (66 irreducible k-points) on 4 vCPUs (Intel Xeon), summing to 10 s.", "Together these used 30 vCPU-minutes."]}}